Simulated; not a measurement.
{"formula": "CdBr2", "space_group": "R-3m", "property": "orbital make-up of the electronic states", "method": {"name": "r²SCAN+rVV10, with Löwdin's projections of the states", "program": "our DFT code", "known_error": "In our tests on 61 crystals, our DFT code and VASP agreed within 0.05 eV on a centre and 1 point on a share nine times in ten, but another choice of orbitals often changes a share by 10 to 60% of itself, and typically moves a centre by 0.1 eV, or by 0.3 for an early metal's d and 0.7 for a metal's p."}, "notes": ["Our DFT code projects the states on free atoms' orbitals, made orthogonal by Löwdin's method, and our own script averages over energy, so counts and shares are approximate.", "A shell's centre is the mean energy of the middle 80% of its filled states, over all its element's atoms, and its marks are the means around their 10% and 90% points. Its count includes its share of the bonds, so a formally empty shell has one too.", "In our tests against measurement (in arXiv:1505.05245 and arXiv:2007.11150), r²SCAN put the d states of Zn and Cd 1.6 to 3.2 eV too high.", "Energies are from the valence-band top, and states are counted down to −17 eV. A shell may have gaps between its marks, so its centre is a mean and needn't be a level. Weight in a distant band can pull a mark far out, and the centre too.", "The shares of the highest filled and the lowest empty state are means over any states that are degenerate with them. Those within 0.3 eV can differ, since a flatter band nearby can outweigh that state.", "These states are calculated without spin–orbit coupling, which would split Br 4p.", "The remaining notes are on the crystal's structure and ground state.", "The gap of a halide in r²SCAN+rVV10 is typically 25 to 35% too narrow, by our tests."], "caution": "Some of these results are doubtful; see the notes after them.", "values": {"filled_shells": {"Cd 4d": {"electrons_per_atom": 10.0, "centre_eV": -7.0, "lower_mark_eV": -7.2, "upper_mark_eV": -6.8}, "Br 4p": {"electrons_per_atom": 5.6, "centre_eV": -1.42, "lower_mark_eV": -3.3, "upper_mark_eV": -0.2}}, "shares_within_0.3_eV_of_the_valence_band_top_percent": {"Br 4p": 96, "Cd 4d": 4, "the rest": 1}, "shares_within_0.3_eV_of_the_conduction_band_bottom_percent": {"Br 4p": 23, "the rest": 77}, "shares_of_the_highest_filled_state_percent": {"Br 4p": 96, "Cd 4d": 3}, "shares_of_the_lowest_empty_state_percent": {"Br 4p": 20, "the rest": 80}}, "structure": {"cell": {"a": 3.981, "c": 18.869}, "sites": [["Cd", "3a", 0, 0, 0], ["Br", "6c", 0, 0, 0.2503]], "relaxed_in": "r²SCAN+rVV10", "starting_structure": "a calculated one from the Materials Project"}, "ground_state": {"method": "r²SCAN+rVV10", "program": "our DFT code", "energy_above_hull_meV_per_atom": 0, "magnetic_order": "none"}, "notes_on_the_results": {"notes": ["The rest of the states lies in shells that aren't named, such as most elements' outer s, or in no orbital, as between the atoms. At the conduction-band bottom it is so large that the named shells are a poor description. Most metals' empty p shells aren't projected on, so their neighbours' counts and shares take in part of that weight."]}, "run_times": {"this_property": ["Our DFT code, r²SCAN+rVV10 single point with density of states (3 atoms, 8×8×8 k-mesh, 16×16×16 k-mesh for the density of states): 15 s on 4 vCPUs (AMD EPYC)."]}}